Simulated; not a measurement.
{"material": "Ba₀.₅Pb₀.₅Zr₀.₂₅Ti₀.₇₅O₃/Sr₀.₅Ca₀.₅Sn₀.₇₅Ge₀.₂₅O₃ on SrTiO₃(001)", "family": "junctions of perovskite oxides", "design": {"substrate": "SrTiO3", "face": "001", "first": "Ba0.5Pb0.5Zr0.25Ti0.75O3", "second": "Sr0.5Ca0.5Sn0.75Ge0.25O3"}, "junction": "Ba₀.₅Pb₀.₅Zr₀.₂₅Ti₀.₇₅O₃/Sr₀.₅Ca₀.₅Sn₀.₇₅Ge₀.₂₅O₃ on SrTiO₃(001)", "structure": "perovskite", "substrate": "SrTiO₃", "face": "(001)", "method": {"program": "dft", "version": "0.2.0 for most permittivities and relaxations of superlattices", "settings": "PAW at 520 eV. Each layer is relaxed in r²SCAN as a strained bulk crystal. Its band edges are those of a dielectric-dependent hybrid, which is PBE0 with its share of exact exchange set once to the inverse of the layer's electronic permittivity in r²SCAN. r²SCAN adds the shifts from a finer k-mesh and from spin–orbit coupling. The potentials at the atoms of an r²SCAN superlattice line up the two layers, whose middles are held while the interfaces relax, and the barriers are the mean of its two interfaces'."}, "check_against_measurements": {"summary": "The barrier for holes was compared with five measured junctions (Schafranek et al., 2011; Treske et al., 2015; Baniecki et al., 2017; Kim et al., 2019; Hoffmann et al., 2026), which are too few for a verdict. Two of the five are photoemission values that their authors think 0.3 and 0.4 eV too small, and two more junctions were left out since laboratories disagree. Its mean error was 0.58 eV in a value, more than the measured values' mean size of 0.34 eV, and 0.43 eV in a change between two junctions, which beats predicting no change (0.73 eV) only through one of the five. Two barriers calculated as 1.1 eV were measured as 0.16 and 0.30 eV, and one calculated as −0.54 eV as 0.15 eV. HSE06, which hadn't been chosen beforehand, did better on the same five, with 0.37 eV in a value and 0.16 eV in a change. The barrier for electrons did worse than predicting no change, with a mean error of 1.2 eV on six junctions, whose values were derived from valence offsets and gaps, or from tunnelling fits that their authors call underestimates (Kim et al., 2017 and 2019; Cho et al., 2021). Alloys and the gaps are unchecked.", "properties": {"barrier for holes": {"bar": "missed, with too few cases, an error in a change of 0.43 eV, against a bar of 0.35 and 0.73 for predicting no change, and an error in a value of 0.58 eV, against a bar of 0.17", "least_change_taken_as_resolved": "0.75 eV"}}, "failed": {"barrier for electrons": "an error in a change of 0.83 eV, against a bar of 0.13 and 0.27 for predicting no change"}}, "warnings": "An alloy is one small ordered cell, the interfaces are undoped, and the atoms don't vibrate. Whether a layer could be grown, or would relax its strain, separate or take another structure, is untested. Each bulk layer keeps a centre of inversion, so a ferroelectric is calculated unpolarised. The superlattice's free planes can polarise. In five junctions with a titanate, barring their moves in the plane changed the r²SCAN line-up by up to 0.05 eV. Relaxed in the DFT code's r²SCAN, eleven alloys' lattice constants lay from 0.1% below to 0.8% above the interpolated ones, so an alloy's strains can be out by that much. Two B cations in equal amounts are in rock-salt order, whose gap may be far from a random alloy's. The layers share an AO plane at one interface and a BO₂ plane at the other, and the barriers are the mean of the two. Those planes leave no charge even where the cations' valences differ, so any electron gas is left out.", "definitions": "The barrier for electrons is the second layer's conduction edge less the first's, and that for holes is the first's valence edge less the second's. Of the four methods, the last is the result, and the only one that the check against measurements speaks of. The substrate only sets the lattice in the plane. Strain is positive under tension, against a lattice that in an alloy is interpolated linearly between calculated ones.", "barriers_from_the_first_layer_into_the_second_eV": {"r²SCAN": {"electrons": 0.527, "holes": 0.53}, "HSE06": {"electrons": 0.289, "holes": 0.928}, "dielectric-dependent hybrid": {"electrons": 0.567, "holes": 1.366}, "that hybrid with spin–orbit coupling": {"electrons": 0.586, "holes": 1.375}}, "calculated_alignment": "straddling (type I)", "layers": [{"material": "Ba₀.₅Pb₀.₅Zr₀.₂₅Ti₀.₇₅O₃", "is_an_ordered_model_of_an_alloy": true, "strains_along_the_cell_vectors_in_the_plane_percent": [-2.73, -2.73], "principal_strains_in_the_plane_percent": [-2.73, -2.73], "strain_along_the_growth_percent": 2.6, "mean_bonds_A": {"Zr–O": 2.072, "Ti–O": 1.97}, "mean_B_O_B_angles_degrees": {"in the plane": 170.5, "across the plane": 179.7}, "electronic_permittivity_r2scan": 6.28, "share_of_exact_exchange": 0.159, "orbitals_of_the_edges_r2scan": {"valence": {"O 2p": 0.755, "Pb 6s": 0.242}, "conduction": {"Ti 3d": 0.999}}, "gap_eV": {"r²SCAN": 1.755, "HSE06": 2.553, "dielectric-dependent hybrid": 2.575, "that hybrid with spin–orbit coupling": 2.55}, "structure_before_relaxing_A": {"symbols": ["O", "O", "O", "O", "O", "O", "O", "O", "O", "O", "O", "O", "Zr", "Ti", "Ti", "Ti", "Ba", "Pb", "Ba", "Pb"], "cell": [[5.524, 0.0, 0.0], [0.0, 5.524, 0.0], [0.0, 0.0, 8.165458]], "positions": [[1.2429, 1.5191, -0.204145], [4.0049, 1.2429, 0.204145], [1.5191, 4.2811, -0.204145], [4.2811, 4.0049, 0.204145], [0.276189, 0.0, 2.041364], [2.485811, 2.762, 2.041364], [1.2429, 1.5191, 4.286874], [4.0049, 1.2429, 3.878584], [1.5191, 4.2811, 4.286874], [4.2811, 4.0049, 3.878584], [-0.276189, 0.0, 6.124093], [3.038189, 2.762, 6.124093], [0.0, 0.0, 0.0], [2.762, 2.762, 0.0], [0.0, 0.0, 4.082729], [2.762, 2.762, 4.082729], [2.762, 0.0, 2.041364], [0.0, 2.762, 2.041364], [2.762, 0.0, 6.124093], [0.0, 2.762, 6.124093]]}, "structure_after_relaxing_A": {"symbols": ["O", "O", "O", "O", "O", "O", "O", "O", "O", "O", "O", "O", "Zr", "Ti", "Ti", "Ti", "Ba", "Pb", "Ba", "Pb"], "cell": [[5.524, 0.0, 0.0], [0.0, 5.524, 0.0], [0.000304, -0.001308, 8.239661]], "positions": [[1.226374, 1.63128, 8.235833], [3.898384, 1.23442, 0.000992], [1.62592, 4.288272, 8.238669], [4.29793, 3.891412, 0.003829], [0.002981, 0.002149, 2.132491], [2.753952, 2.760305, 2.095666], [1.403794, 1.357218, 4.122524], [4.18342, 1.420094, 4.118799], [1.340884, 4.102598, 4.120863], [4.12051, 4.165474, 4.117137], [5.521323, -0.003457, 6.10717], [2.770352, 2.762387, 6.143995], [-0.0, 0.0, -0.0], [2.762, 2.762, -0.0], [0.000152, -0.000654, 4.119831], [2.762152, 2.761346, 4.119831], [2.763751, -0.001232, 2.11807], [0.00915, 2.76004, 2.136034], [2.760553, -7.6e-05, 6.121591], [-0.008846, 2.762652, 6.103628]]}}, {"material": "Sr₀.₅Ca₀.₅Sn₀.₇₅Ge₀.₂₅O₃", "is_an_ordered_model_of_an_alloy": true, "strains_along_the_cell_vectors_in_the_plane_percent": [-0.91, -0.91], "principal_strains_in_the_plane_percent": [-0.91, -0.91], "strain_along_the_growth_percent": 1.35, "mean_bonds_A": {"Sn–O": 2.049, "Ge–O": 1.922}, "mean_B_O_B_angles_degrees": {"in the plane": 154.0, "across the plane": 157.1}, "electronic_permittivity_r2scan": 3.98, "share_of_exact_exchange": 0.251, "orbitals_of_the_edges_r2scan": {"valence": {"O 2p": 0.994}, "conduction": {"O 2s": 0.236, "O 2p": 0.227, "Sn 5s": 0.345, "Ge 4s": 0.104, "Sr 5s": 0.041, "Ca 4s": 0.04}}, "gap_eV": {"r²SCAN": 2.812, "HSE06": 3.769, "dielectric-dependent hybrid": 4.508, "that hybrid with spin–orbit coupling": 4.512}, "structure_before_relaxing_A": {"symbols": ["O", "O", "O", "O", "O", "O", "O", "O", "O", "O", "O", "O", "Sn", "Sn", "Sn", "Ge", "Sr", "Ca", "Sr", "Ca"], "cell": [[5.524, 0.0, 0.0], [0.0, 5.524, 0.0], [0.0, 0.0, 7.927593]], "positions": [[1.2429, 1.5191, -0.198196], [4.0049, 1.2429, 0.198196], [1.5191, 4.2811, -0.198196], [4.2811, 4.0049, 0.198196], [0.276192, 0.0, 1.981898], [2.485808, 2.762, 1.981898], [1.2429, 1.5191, 4.161992], [4.0049, 1.2429, 3.765601], [1.5191, 4.2811, 4.161992], [4.2811, 4.0049, 3.765601], [-0.276192, 0.0, 5.945695], [3.038192, 2.762, 5.945695], [0.0, 0.0, 0.0], [2.762, 2.762, 0.0], [0.0, 0.0, 3.963796], [2.762, 2.762, 3.963796], [2.762, 0.0, 1.981898], [0.0, 2.762, 1.981898], [2.762, 0.0, 5.945695], [0.0, 2.762, 5.945695]]}, "structure_after_relaxing_A": {"symbols": ["O", "O", "O", "O", "O", "O", "O", "O", "O", "O", "O", "O", "Sn", "Sn", "Sn", "Ge", "Sr", "Ca", "Sr", "Ca"], "cell": [[5.524, 0.0, 0.0], [0.0, 5.524, 0.0], [-0.008287, 0.02548, 7.990508]], "positions": [[1.062528, 1.718118, 7.597151], [3.83131, 1.07799, 0.177475], [1.684403, 4.471489, 7.813033], [4.453185, 3.831362, 0.393357], [0.31816, 0.236473, 2.01387], [2.345289, 2.740487, 2.097068], [1.233023, 1.640985, 4.333548], [3.913834, 1.288235, 3.786108], [1.601879, 4.261245, 4.204399], [4.28269, 3.908495, 3.65696], [5.197553, -0.210994, 5.976637], [3.170424, 2.808992, 5.893439], [-0.0, -0.0, -0.0], [2.762, 2.762, -0.0], [-0.004143, 0.01274, 3.995254], [2.757857, 2.77474, 3.995254], [2.795805, -0.154431, 2.051369], [-0.007957, 2.609266, 2.103114], [2.719908, 0.179911, 5.939139], [-0.00033, 2.940213, 5.887394]]}}], "superlattice": {"thicknesses_A": {"Ba₀.₅Pb₀.₅Zr₀.₂₅Ti₀.₇₅O₃": 22.7, "Sr₀.₅Ca₀.₅Sn₀.₇₅Ge₀.₂₅O₃": 26.0}, "atoms_held": [1, 3, 6, 8, 11, 14, 17, 20, 23, 26, 29, 31, 34, 36, 39, 42, 45, 48, 51, 53, 56, 59, 63, 66, 70, 73, 76, 79, 82, 85, 89, 92, 95, 98, 102, 105, 108, 111, 115, 118], "structure_before_relaxing_A": {"symbols": ["O", "O", "O", "O", "O", "O", "O", "O", "O", "O", "O", "O", "O", "O", "O", "O", "O", "O", "O", "O", "O", "O", "O", "O", "O", "O", "O", "O", "O", "O", "O", "O", "O", "Zr", "Zr", "Zr", "Ti", "Ti", "Ti", "Ti", "Ti", "Ti", "Ti", "Ti", "Ba", "Ba", "Ba", "Pb", "Pb", "Pb", "Ba", "Ba", "Pb", "Pb", "Pb", "O", "O", "O", "O", "O", "O", "O", "O", "O", "O", "O", "O", "O", "O", "O", "O", "O", "O", "O", "O", "O", "O", "O", "O", "O", "O", "O", "O", "O", "O", "O", "O", "O", "O", "O", "O", "O", "O", "O", "Sn", "Sn", "Sn", "Sn", "Sn", "Sn", "Sn", "Sn", "Sn", "Sn", "Ge", "Ge", "Ge", "Sr", "Sr", "Sr", "Ca", "Ca", "Ca", "Sr", "Sr", "Sr", "Sr", "Ca", "Ca", "Ca"], "cell": [[5.524, 0.0, 0.0], [0.0, 5.524, 0.0], [-0.026097, 0.079213, 48.628219]], "positions": [[1.199973, 1.711801, 48.624391], [1.226374, 1.63128, 8.235833], [1.226678, 1.629972, 16.475494], [3.898688, 1.233112, 8.240653], [3.898992, 1.231804, 16.480314], [1.599519, 4.368793, 48.627227], [1.62592, 4.288272, 8.238669], [1.626224, 4.286964, 16.47833], [4.298234, 3.890104, 8.24349], [4.298538, 3.888796, 16.483151], [0.002981, 5.526149, 2.132491], [0.003285, 5.524841, 10.372152], [0.003589, 5.523533, 18.611813], [2.753952, 2.760305, 2.095666], [2.754256, 2.758997, 10.335327], [2.75456, 2.757689, 18.574988], [1.403794, 1.357218, 4.122524], [1.404098, 1.35591, 12.362185], [1.404402, 1.354602, 20.601846], [4.18342, 1.420094, 4.118799], [4.183724, 1.418786, 12.35846], [4.184028, 1.417478, 20.598121], [1.340884, 4.102598, 4.120863], [1.341188, 4.10129, 12.360524], [1.341492, 4.099982, 20.600185], [4.12051, 4.165474, 4.117137], [4.120814, 4.164166, 12.356798], [4.121118, 4.162858, 20.596459], [-0.002677, 5.520543, 6.10717], [-0.002373, 5.519235, 14.346831], [2.770352, 2.762387, 6.143995], [2.770656, 2.761079, 14.383656], [2.77096, 2.759771, 22.623317], [0.0, 0.0, -0.0], [0.000304, 5.522692, 8.239661], [0.000608, 5.521384, 16.479322], [2.762304, 2.760692, 8.239661], [2.762608, 2.759384, 16.479322], [0.000152, 5.523346, 4.119831], [0.000456, 5.522038, 12.359492], [0.00076, 5.52073, 20.599153], [2.762152, 2.761346, 4.119831], [2.762456, 2.760038, 12.359492], [2.76276, 2.75873, 20.599153], [2.763751, 5.522768, 2.11807], [2.764055, 5.52146, 10.357731], [2.764359, 5.520152, 18.597392], [0.00915, 2.76004, 2.136034], [0.009454, 2.758732, 10.375695], [0.009758, 2.757424, 18.615356], [2.760553, 5.523924, 6.121591], [2.760857, 5.522616, 14.361252], [5.515154, 2.762652, 6.103628], [5.515458, 2.761344, 14.343289], [-0.008238, 2.760036, 22.58295], [1.069579, 1.695411, 24.263338], [1.061292, 1.720891, 32.253846], [1.053005, 1.746371, 40.244354], [3.830074, 1.080763, 24.83417], [3.821787, 1.106243, 32.824678], [3.8135, 1.131723, 40.815186], [3.83131, 1.07799, 0.177475], [1.691454, 4.448782, 24.47922], [1.683167, 4.474262, 32.469728], [1.67488, 4.499742, 40.460236], [4.451949, 3.834135, 25.050052], [4.443662, 3.859615, 33.04056], [4.435375, 3.885095, 41.031068], [4.453185, 3.831362, 0.393357], [0.316924, 0.239246, 26.670565], [0.308637, 0.264726, 34.661073], [0.30035, 0.290206, 42.651581], [2.344053, 2.74326, 26.753763], [2.335766, 2.76874, 34.744271], [2.327479, 2.79422, 42.734779], [1.231787, 1.643758, 28.990243], [1.2235, 1.669238, 36.980751], [1.215213, 1.694718, 44.971259], [3.912598, 1.291008, 28.442803], [3.904311, 1.316488, 36.433311], [3.896024, 1.341968, 44.423819], [1.600643, 4.264018, 28.861094], [1.592356, 4.289498, 36.851602], [1.584069, 4.314978, 44.84211], [4.281454, 3.911268, 28.313655], [4.273167, 3.936748, 36.304163], [4.26488, 3.962228, 44.294671], [5.204604, 5.290299, 22.642824], [5.196317, 5.315779, 30.633332], [5.18803, 5.341259, 38.62384], [5.179743, 5.366739, 46.614348], [3.169188, 2.811765, 30.550134], [3.160901, 2.837245, 38.540642], [3.152614, 2.862725, 46.53115], [-0.001236, 5.526773, 24.656695], [-0.009523, 5.552253, 32.647203], [-0.01781, 5.577733, 40.637711], [2.760764, 2.764773, 24.656695], [2.752477, 2.790253, 32.647203], [2.74419, 2.815733, 40.637711], [2.762, 2.762, 0.0], [-0.005379, 5.539513, 28.651949], [-0.013666, 5.564993, 36.642457], [-0.021953, 5.590473, 44.632965], [2.756621, 2.777513, 28.651949], [2.748334, 2.802993, 36.642457], [2.740047, 2.828473, 44.632965], [2.794569, 5.372342, 26.708064], [2.786282, 5.397822, 34.698572], [2.777995, 5.423302, 42.68908], [-0.009193, 2.612039, 26.759809], [-0.01748, 2.637519, 34.750317], [5.498233, 2.662999, 42.740825], [2.726959, 0.157204, 22.605326], [2.718672, 0.182684, 30.595834], [2.710385, 0.208164, 38.586342], [2.702098, 0.233644, 46.57685], [-0.001566, 2.942986, 30.544089], [-0.009853, 2.968466, 38.534597], [-0.01814, 2.993946, 46.525105]]}, "structure_after_relaxing_A": {"symbols": ["O", "O", "O", "O", "O", "O", "O", "O", "O", "O", "O", "O", "O", "O", "O", "O", "O", "O", "O", "O", "O", "O", "O", "O", "O", "O", "O", "O", "O", "O", "O", "O", "O", "Zr", "Zr", "Zr", "Ti", "Ti", "Ti", "Ti", "Ti", "Ti", "Ti", "Ti", "Ba", "Ba", "Ba", "Pb", "Pb", "Pb", "Ba", "Ba", "Pb", "Pb", "Pb", "O", "O", "O", "O", "O", "O", "O", "O", "O", "O", "O", "O", "O", "O", "O", "O", "O", "O", "O", "O", "O", "O", "O", "O", "O", "O", "O", "O", "O", "O", "O", "O", "O", "O", "O", "O", "O", "O", "O", "Sn", "Sn", "Sn", "Sn", "Sn", "Sn", "Sn", "Sn", "Sn", "Sn", "Ge", "Ge", "Ge", "Sr", "Sr", "Sr", "Ca", "Ca", "Ca", "Sr", "Sr", "Sr", "Sr", "Ca", "Ca", "Ca"], "cell": [[5.524, 0.0, 0.0], [0.0, 5.524, 0.0], [-0.026097, 0.079213, 48.628219]], "positions": [[1.07201, 1.788884, 48.260405], [1.226374, 1.63128, 8.235833], [1.196877, 1.654695, 16.443217], [3.898688, 1.233112, 8.240653], [3.88682, 1.24582, 16.472367], [1.680267, 4.533691, 48.500454], [1.62592, 4.288272, 8.238669], [1.606815, 4.292551, 16.46449], [4.298234, 3.890104, 8.24349], [4.260363, 3.922925, 16.496696], [0.04999, 5.494798, 2.146839], [0.003285, 5.524841, 10.372152], [0.038468, 5.609327, 18.608829], [2.763281, 2.73568, 2.136592], [2.754256, 2.758997, 10.335327], [2.631185, 2.745302, 18.561932], [1.429638, 1.324707, 4.176688], [1.404098, 1.35591, 12.362185], [1.358414, 1.396554, 20.684788], [4.189524, 1.36536, 4.136408], [4.183724, 1.418786, 12.35846], [4.122642, 1.416298, 20.567228], [1.38912, 4.092424, 4.161738], [1.341188, 4.10129, 12.360524], [1.343082, 4.166046, 20.629509], [4.177779, 4.101209, 4.095787], [4.120814, 4.164166, 12.356798], [4.079942, 4.206945, 20.5373], [-0.02139, 5.448505, 6.117357], [-0.002373, 5.519235, 14.346831], [2.852113, 2.765947, 6.162246], [2.770656, 2.761079, 14.383656], [2.8413, 2.797215, 22.565438], [-0.010326, 0.035367, -0.010909], [0.000304, 5.522692, 8.239661], [0.003339, 5.519462, 16.482141], [2.762304, 2.760692, 8.239661], [2.770925, 2.7588, 16.458816], [-0.033952, 5.573451, 4.13206], [0.000456, 5.522038, 12.359492], [0.034153, 5.491546, 20.611976], [2.672762, 2.774464, 4.141023], [2.762456, 2.760038, 12.359492], [2.853857, 2.760615, 20.594804], [2.752322, 5.510597, 2.160957], [2.764055, 5.52146, 10.357731], [2.787384, 5.514325, 18.586343], [-0.147308, 2.854972, 2.190268], [0.009454, 2.758732, 10.375695], [0.164234, 2.695018, 18.588451], [2.74106, 5.529757, 6.139984], [2.760857, 5.522616, 14.361252], [5.386875, 2.826069, 6.128813], [5.515458, 2.761344, 14.343289], [0.09113, 2.715176, 22.523204], [1.047115, 1.712415, 24.502985], [1.061292, 1.720891, 32.253846], [1.053988, 1.747751, 40.227896], [3.815876, 1.043227, 24.71301], [3.821787, 1.106243, 32.824678], [3.812171, 1.136217, 40.795491], [3.804086, 1.085285, 0.023568], [1.726805, 4.470678, 24.515328], [1.683167, 4.474262, 32.469728], [1.670002, 4.499947, 40.450856], [4.45252, 3.826326, 25.031708], [4.443662, 3.859615, 33.04056], [4.431296, 3.891597, 41.018927], [4.480069, 3.790357, 0.13071], [0.275484, 0.207838, 26.677341], [0.308637, 0.264726, 34.661073], [0.296687, 0.310784, 42.62201], [2.400358, 2.726174, 26.771918], [2.335766, 2.76874, 34.744271], [2.3247, 2.786194, 42.705195], [1.237969, 1.643817, 28.977889], [1.2235, 1.669238, 36.980751], [1.201343, 1.704768, 44.939099], [3.917477, 1.277977, 28.472758], [3.904311, 1.316488, 36.433311], [3.882493, 1.344227, 44.40746], [1.618498, 4.264525, 28.846755], [1.592356, 4.289498, 36.851602], [1.571145, 4.323801, 44.774226], [4.30054, 3.896184, 28.327754], [4.273167, 3.936748, 36.304163], [4.254325, 3.969193, 44.26587], [5.389615, 5.515836, 22.568523], [5.205164, 5.307699, 30.637584], [5.18803, 5.341259, 38.62384], [5.236213, 5.403171, 46.569329], [3.169643, 2.814835, 30.55749], [3.160901, 2.837245, 38.540642], [3.105832, 2.899899, 46.466318], [0.009718, 5.498717, 24.647647], [-0.009523, 5.552253, 32.647203], [-0.020039, 5.583071, 40.62338], [2.768025, 2.752862, 24.690213], [2.752477, 2.790253, 32.647203], [2.743042, 2.818472, 40.622598], [2.766028, 2.782065, -0.068591], [0.000889, 5.531568, 28.659243], [-0.013666, 5.564993, 36.642457], [-0.028991, 5.598041, 44.589885], [2.78096, 2.777617, 28.664465], [2.748334, 2.802993, 36.642457], [2.720842, 2.832223, 44.591187], [2.8041, 5.396124, 26.704263], [2.786282, 5.397822, 34.698572], [2.772562, 5.430359, 42.661695], [0.045822, 2.608173, 26.765456], [-0.01748, 2.637519, 34.750317], [5.496494, 2.675501, 42.721862], [2.774197, 0.030848, 22.503792], [2.722076, 0.179415, 30.597639], [2.710385, 0.208164, 38.586342], [2.702829, 0.208716, 46.520603], [0.00239, 2.936353, 30.541333], [-0.009853, 2.968466, 38.534597], [-0.059195, 2.996883, 46.496798]]}}, "run_times": ["r²SCAN relaxation of a strained layer in the DFT code, 4 runs (20 atoms): 40 to 140 s each on 16 vCPUs (AMD EPYC, Intel Xeon).", "r²SCAN bands and permittivity of a strained layer in the DFT code, 2 runs (20 atoms): 92 to 151 s each on 16 vCPUs (AMD EPYC).", "r²SCAN, HSE06, dielectric-dependent hybrid and spin–orbit levels of a strained layer in the DFT code, 2 runs (20 atoms): 170 to 252 s each on 16 vCPUs (AMD EPYC, Intel Xeon).", "r²SCAN relaxation of the superlattice (120 atoms): 289 s on 16 vCPUs (AMD EPYC)."]}